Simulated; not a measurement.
{"formula": "AgSnP2Se6", "space_group": "C2", "property": "Mössbauer parameters", "of": {"nucleus": "119Sn"}, "method": {"name": "r²SCAN+rVV10", "program": "dft", "known_error": "In our tests its isomer shifts missed 27 measured ones by 0.12 mm/s on average, and its splittings were typically a quarter off, and too large for tin(II)."}, "notes": ["The parameters are for atoms at rest. Velocities are for the γ ray of 23.87 keV. The splitting has the sign of eQVzz, for the excited level's tabulated quadrupole moment Q of −132 mb (Stone, IAEA, INDC(NDS)-0833, 2021).", "The isomer shift is against CaSnO₃ or SnO₂, from the density at the nucleus by a straight line that is fitted to the measured shifts of 27 sites. How well it ranks similar crystals hasn't been tested.", "Spin–orbit coupling is left out, which can move the gradients at and beside Sn. In our tests it moved some heavy elements' by next to nothing, and Bi's in Bi₂Se₃ by over half."], "structure": {"cell": {"a": 6.568, "b": 11.387, "c": 7.095, "beta": 107.9}, "sites": [["Ag", "2a", 0, 0, 0], ["Sn", "2a", 0, 0.6642, 0], ["P", "4c", 0.0547, 0.3313, 0.1681], ["Se", "4c", 0.2429, 0.1714, 0.2641], ["Se", "4c", 0.2349, 0.3335, 0.7403], ["Se", "4c", 0.2479, 0.4896, 0.2665]], "relaxed_in": "r²SCAN+rVV10", "starting_structure": "a calculated one, made by putting other elements into a structure from the Materials Project or the Crystallography Open Database and relaxing it with the learned potential PET-OMat"}, "values": {"sites": {"Sn": {"isomer_shift_mm_per_s": 2.99, "quadrupole_splitting_mm_per_s": 0.1, "Vzz_1e21_V_per_m2": -1.1, "asymmetry": 0.77, "Vzz_axis": "at 47° to its shortest bond (to Se)"}}}, "ground_state": {"method": "r²SCAN+rVV10", "program": "dft", "energy_above_hull_meV_per_atom": 18, "magnetic_order": "none"}, "notes_on_the_results": {"notes": ["By Löwdin's projections, Sn's valence shell holds 1.68 s and 1.89 p electrons, of which the p orbital along the axis of Vzz holds 0.63 electrons, and the two across it 0.63 each on average. These counts move charge from anions to cations, so they compare only between sites with like neighbours, and to about 0.03 electron. In our tests an imbalance of under 0.2 electron followed the gradient poorly. In a few test crystals an s electron was worth about +3.6 mm/s of shift, and a p electron −0.4."]}, "run_times": {"this_property": ["r²SCAN+rVV10 single point with electric field gradients, 2 runs (10 atoms): 43 s (800 k-points) and 80 s (1,859 k-points) on 16 vCPUs (AMD EPYC).", "r²SCAN+rVV10 single point (10 atoms, 384 k-points): 32 s on 16 vCPUs (AMD EPYC).", "Together these used 41 vCPU-minutes."]}}